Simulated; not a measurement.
{"material": "amorphous SiO₂/largely crystalline HfO₂ with an oxide layer of 50% La and 50% Pr", "family": "dipole layers between amorphous silica and largely crystalline hafnia", "design": {"dopant": "Pr", "codopant": "La", "share": 50}, "added_cations_1e14_per_cm2": {"La": 3.63, "Pr": 3.63}, "method": "Learned potentials made this structure. NEP89 quenched the two films, and PET-MAD relaxed them, and then, with every mass set to 25 u, melted the middle of the stack at 5000 K, held it at 3200 K for 4.5 ps, cooled it to 1400 K in 9 ps and then to 100 K, and relaxed it. r²SCAN in our DFT code at 500 eV (PAW, Γ point, dipole correction) then relaxed it for up to 12 steps, towards 0.12 eV/Å. Atoms tagged 0 stayed where the potentials put them, and those tagged 2 moved as one body. The undoped stacks' and crystalline oxides' values were calculated beforehand in our DFT code, with the same PAW files. A threshold shift is the vacuum step of a blank, which is the same stack with a layer of HfO₂, less this stack's. The learned potential is poor for open 4f shells, so it melted La in place of Pr, and only the DFT relaxation tells the two apart. There Pr is trivalent, with its 4f electrons held in the core, so their levels are left out of the gap.", "check_against_measurements": "This method missed its check: for six elements, differences between mean shifts were 0.32 V off, where 0.25 was allowed and predicting no change gives 0.44. That supports a large change's direction, and not its size. The other quantities are unchecked. No measured shift was compared for Pr.", "limits": "There is no silicon channel, gate metal or fixed charge, and the layer was put at the interface by hand. The potentials have no explicit long-range electrostatics. PET-MAD's energies favour large dipoles more than r²SCAN's do, so it probably exaggerates differences between layers. The slab's free faces can set its gap. The melt's height is fixed by an assumed volume for each oxide, which the added thickness mostly repeats.", "note": "This is one small glass. Its step scatters from glass to glass by 0.6 to 1.2 V, depending on the layer, so only the mean of many is a prediction. A state's shares are as our DFT code divides it among the atoms, and another division would give other shares.", "caution": "Some of these results are doubtful; see the notes after them.", "zero_of_the_shifts": "The blank only adds HfO₂ to HfO₂, which should shift nothing, yet its vacuum step lies 0.26 ± 0.05 V from that of the stack with no layer, for an unknown cause. So the zero of these shifts is unsure by about that much, and those from the blank were mostly more negative than the measured ones.", "threshold_shift_of_all_cells_V": {"mean": -0.665, "standard_error": 0.074, "cells": 126, "mean_from_the_stack_with_no_layer": -0.4}, "r2SCAN": {"vacuum_step_hafnia_less_silica_eV": -1.456, "slab_gap_eV": 3.922, "highest_filled_state_shares": {"Si": 0.01, "O": 0.91, "Hf": 0.01, "Pr": 0.05, "La": 0.03}, "lowest_empty_state_shares": {"Si": 0.0, "O": 0.39, "Hf": 0.6, "Pr": 0.01, "La": 0.0}, "threshold_shift_V": -0.456, "largest_force_left_eV_per_angstrom": 0.044, "dopants": {"La": {"effective_coordination_number": 5.28, "oxygen_bond_angstrom": 2.419, "share_of_its_oxygens_on_Si": 0.57, "share_of_its_oxygens_on_Hf": 0.38}, "Pr": {"effective_coordination_number": 5.79, "oxygen_bond_angstrom": 2.401, "share_of_its_oxygens_on_Si": 0.42, "share_of_its_oxygens_on_Hf": 0.53}}, "Si_O_Si_bridges": 42, "oxygens_on_one_Si": 13, "O_O_bonds": 0}, "structure_from_the_learned_potentials": {"cell_angstrom": [10.5, 10.5, 30.0], "elements": "Si Si O O O O Si Si O Si Si Si O O Si O O O O O Si Si Si O Si Si O O Si Si O Si O O O O O Si Si O O O O O O O O O O O Si O Si O O O Si O O O Si O O O O O O O O Si Si O O O O O O O O Hf Hf O Hf Hf O O Hf O O Hf Hf O O O Hf O O O O O O O Hf O O Hf Hf Hf Hf O O Hf Hf O O O Hf Hf O O O O O O Hf O O Hf Hf O O O O Hf O O Hf O O O Hf O Hf O Pr O La O O O Pr La O Pr Pr O O O O O La O O La", "tags": "01010001011101111101010101100000111011110001101110110101101000011001101012222211222222211221121212121111111222211221222111212212121221111122111111111111111111111111", "positions_angstrom": [[0.085, 1.847, 6.527], [1.024, 8.132, 9.535], [5.733, 1.923, 9.19], [2.435, 1.837, 11.812], [9.48, 2.924, 5.896], [9.494, 8.159, 6.467], [8.336, 3.964, 6.523], [1.172, 8.744, 12.572], [6.788, 7.422, 6.237], [2.678, 3.413, 11.437], [6.892, 1.349, 10.152], [2.978, 0.495, 12.5], [6.843, 3.628, 5.948], [3.884, 5.377, 15.122], [5.221, 9.291, 10.981], [5.932, 8.488, 12.258], [4.678, 4.865, 18.248], [10.113, 8.487, 13.107], [8.656, 5.58, 6.418], [10.048, 6.505, 14.957], [0.212, 9.227, 6.818], [9.968, 4.45, 11.438], [4.4, 2.756, 8.795], [5.828, 3.666, 16.321], [8.275, 7.118, 6.899], [8.801, 6.753, 9.886], [1.624, 10.254, 13.037], [4.267, 8.167, 5.456], [3.259, 9.254, 6.206], [3.869, 7.798, 8.574], [1.657, 8.867, 6.095], [5.261, 3.991, 6.209], [10.12, 5.898, 12.446], [7.911, 7.303, 13.522], [1.213, 8.871, 10.947], [4.216, 2.88, 5.584], [3.923, 10.111, 11.504], [8.095, 2.364, 12.799], [6.935, 7.152, 12.157], [3.5, 3.364, 10.013], [1.594, 2.156, 5.978], [10.28, 0.24, 6.331], [2.362, 7.375, 9.002], [4.792, 8.182, 9.88], [2.133, 7.638, 13.144], [8.092, 7.309, 8.519], [8.316, 1.458, 9.419], [1.247, 4.27, 11.603], [7.023, 2.179, 11.557], [3.715, 9.208, 7.776], [4.283, 0.169, 15.278], [7.961, 7.608, 10.986], [5.203, 6.975, 6.135], [6.194, 5.784, 12.203], [8.313, 3.641, 8.103], [7.168, 2.521, 14.115], [9.555, 6.97, 13.52], [0.012, 2.103, 8.129], [10.38, 7.03, 9.725], [4.516, 6.73, 7.575], [3.172, 1.799, 6.255], [5.078, 5.465, 5.509], [3.427, 1.845, 7.866], [8.819, 5.245, 10.438], [10.033, 3.216, 10.318], [3.462, 0.288, 5.699], [4.916, 3.97, 7.821], [8.429, 10.23, 15.885], [6.404, 10.324, 10.531], [9.313, 2.744, 8.997], [6.089, 4.91, 17.364], [0.502, 9.185, 8.437], [9.693, 7.959, 18.142], [4.426, 4.271, 22.732], [1.95, 2.516, 24.489], [4.758, 6.021, 24.543], [10.008, 2.514, 24.544], [1.95, 6.018, 24.49], [6.004, 0.943, 18.853], [4.253, 4.364, 20.197], [3.316, 9.518, 23.016], [7.198, 9.52, 24.488], [5.904, 7.767, 24.118], [0.652, 4.263, 24.119], [4.426, 0.769, 22.732], [1.898, 7.769, 22.531], [0.651, 7.765, 24.118], [6.119, 6.326, 16.643], [1.494, 3.439, 14.864], [0.654, 0.764, 24.119], [8.566, 9.517, 23.016], [7.348, 4.508, 18.334], [8.658, 5.931, 20.92], [9.678, 0.766, 22.731], [2.256, 10.465, 17.304], [7.149, 7.764, 22.531], [0.66, 6.467, 19.946], [1.95, 9.516, 24.489], [5.833, 5.671, 20.646], [7.2, 6.02, 24.491], [0.623, 2.29, 20.359], [3.408, 2.5, 20.986], [1.43, 0.419, 20.464], [3.153, 9.696, 20.938], [0.642, 9.034, 20.545], [1.063, 4.436, 20.404], [10.218, 2.24, 18.368], [3.315, 6.02, 23.016], [5.901, 0.767, 24.119], [4.758, 9.517, 24.543], [7.196, 2.516, 24.488], [5.917, 7.787, 20.53], [9.408, 7.76, 20.187], [10.009, 6.015, 24.541], [1.898, 4.268, 22.533], [3.014, 5.902, 20.944], [8.565, 2.514, 23.017], [8.566, 6.015, 23.016], [4.756, 2.521, 24.544], [8.648, 9.595, 20.915], [3.807, 1.251, 16.406], [1.305, 2.045, 17.176], [9.676, 4.263, 22.732], [7.475, 7.817, 19.456], [3.316, 2.52, 23.016], [7.148, 0.767, 22.532], [0.637, 10.134, 16.104], [5.901, 4.269, 24.12], [9.646, 9.768, 17.376], [7.146, 4.269, 22.533], [8.607, 0.752, 18.506], [1.898, 0.77, 22.531], [9.677, 7.766, 22.729], [7.39, 4.316, 20.355], [2.221, 8.624, 18.226], [4.306, 7.674, 19.389], [4.549, 0.91, 20.259], [10.139, 4.179, 18.947], [4.427, 7.769, 22.73], [10.008, 9.515, 24.543], [7.519, 0.627, 20.275], [2.447, 4.09, 19.144], [2.314, 7.82, 20.124], [8.309, 2.477, 20.811], [10.211, 5.83, 17.199], [3.596, 4.091, 12.573], [3.868, 7.16, 16.895], [1.846, 5.819, 16.804], [9.226, 2.558, 16.618], [5.759, 2.997, 20.332], [3.01, 3.624, 16.748], [0.152, 1.75, 14.873], [5.869, 10.455, 15.235], [5.519, 4.39, 13.889], [6.989, 1.666, 16.706], [8.993, 1.025, 13.045], [3.473, 9.374, 15.854], [3.851, 0.794, 13.827], [2.97, 0.794, 19.055], [9.134, 3.614, 12.643], [1.915, 5.465, 13.855], [5.852, 9.876, 20.791], [0.489, 0.223, 18.623], [7.647, 9.848, 13.835]]}, "structure_after_r2SCAN": {"cell_angstrom": [10.5, 10.5, 30.0], "elements": "Si Si O O O O Si Si O Si Si Si O O Si O O O O O Si Si Si O Si Si O O Si Si O Si O O O O O Si Si O O O O O O O O O O O Si O Si O O O Si O O O Si O O O O O O O O Si Si O O O O O O O O Hf Hf O Hf Hf O O Hf O O Hf Hf O O O Hf O O O O O O O Hf O O Hf Hf Hf Hf O O Hf Hf O O O Hf Hf O O O O O O Hf O O Hf Hf O O O O Hf O O Hf O O O Hf O Hf O Pr O La O O O Pr La O Pr Pr O O O O O La O O La", "tags": "01010001011101111101010101100000111011110001101110110101101000011001101012222211222222211221121212121111111222211221222111212212121221111122111111111111111111111111", "positions_angstrom": [[0.085, 1.847, 6.527], [1.035, 8.148, 9.538], [5.733, 1.923, 9.19], [2.459, 1.868, 11.751], [9.48, 2.924, 5.896], [9.494, 8.159, 6.467], [8.336, 3.964, 6.523], [1.249, 8.798, 12.553], [6.788, 7.422, 6.237], [2.693, 3.446, 11.39], [6.911, 1.372, 10.145], [3.04, 0.539, 12.426], [6.843, 3.628, 5.948], [4.052, 5.383, 15.005], [5.257, 9.293, 10.965], [5.949, 8.492, 12.255], [4.861, 4.88, 18.1], [10.198, 8.536, 13.103], [8.656, 5.58, 6.418], [10.146, 6.528, 14.92], [0.212, 9.227, 6.818], [10.006, 4.506, 11.41], [4.4, 2.756, 8.795], [5.926, 3.649, 16.167], [8.275, 7.118, 6.899], [8.814, 6.782, 9.883], [1.698, 10.314, 13.012], [4.267, 8.167, 5.456], [3.259, 9.254, 6.206], [3.869, 7.798, 8.574], [1.657, 8.867, 6.095], [5.261, 3.991, 6.209], [10.194, 5.963, 12.398], [7.999, 7.35, 13.494], [1.245, 8.914, 10.929], [4.216, 2.88, 5.584], [3.946, 10.128, 11.428], [8.201, 2.403, 12.739], [6.989, 7.18, 12.163], [3.499, 3.406, 9.97], [1.594, 2.156, 5.978], [10.28, 0.24, 6.331], [2.362, 7.375, 9.002], [4.826, 8.187, 9.86], [2.242, 7.715, 13.107], [8.092, 7.309, 8.519], [8.328, 1.448, 9.399], [1.282, 4.311, 11.549], [7.082, 2.245, 11.524], [3.715, 9.208, 7.776], [4.438, 0.241, 15.148], [7.983, 7.66, 10.974], [5.203, 6.975, 6.135], [6.29, 5.793, 12.208], [8.313, 3.641, 8.103], [7.291, 2.506, 14.068], [9.64, 7.012, 13.494], [0.012, 2.103, 8.129], [10.394, 7.047, 9.73], [4.516, 6.73, 7.575], [3.172, 1.799, 6.255], [5.078, 5.465, 5.509], [3.427, 1.845, 7.866], [8.823, 5.279, 10.442], [10.031, 3.249, 10.305], [3.462, 0.288, 5.699], [4.916, 3.97, 7.821], [8.584, 10.265, 15.734], [6.444, 10.348, 10.566], [9.313, 2.744, 8.997], [6.257, 4.887, 17.197], [0.502, 9.185, 8.437], [9.894, 8.001, 18.002], [4.647, 4.263, 22.566], [2.17, 2.507, 24.324], [4.979, 6.012, 24.378], [10.229, 2.505, 24.378], [2.171, 6.01, 24.324], [6.184, 0.934, 18.686], [4.462, 4.364, 20.042], [3.536, 9.509, 22.851], [7.419, 9.511, 24.322], [6.124, 7.758, 23.952], [0.873, 4.254, 23.953], [4.647, 0.76, 22.567], [2.119, 7.76, 22.365], [0.872, 7.756, 23.952], [6.342, 6.316, 16.506], [1.648, 3.491, 14.78], [0.875, 0.755, 23.954], [8.787, 9.508, 22.851], [7.511, 4.426, 18.151], [8.893, 5.911, 20.759], [9.899, 0.757, 22.566], [2.427, 10.493, 17.159], [7.37, 7.756, 22.365], [0.87, 6.468, 19.733], [2.17, 9.508, 24.324], [6.061, 5.654, 20.482], [7.421, 6.011, 24.325], [0.831, 2.296, 20.211], [3.614, 2.49, 20.828], [1.628, 0.419, 20.307], [3.362, 9.686, 20.773], [0.858, 9.026, 20.404], [1.255, 4.417, 20.248], [10.391, 2.245, 18.224], [3.536, 6.012, 22.851], [6.122, 0.758, 23.953], [4.978, 9.508, 24.378], [7.417, 2.508, 24.323], [6.124, 7.776, 20.382], [9.625, 7.768, 20.043], [10.23, 6.006, 24.376], [2.119, 4.259, 22.368], [3.232, 5.898, 20.786], [8.786, 2.506, 22.852], [8.787, 6.006, 22.85], [4.976, 2.512, 24.379], [8.862, 9.609, 20.753], [3.94, 1.315, 16.263], [1.481, 2.055, 17.059], [9.897, 4.254, 22.567], [7.689, 7.809, 19.323], [3.537, 2.511, 22.851], [7.369, 0.758, 22.366], [0.806, 10.154, 15.968], [6.122, 4.26, 23.954], [9.807, 9.792, 17.21], [7.367, 4.26, 22.368], [8.775, 0.763, 18.352], [2.119, 0.761, 22.366], [9.898, 7.757, 22.564], [7.615, 4.305, 20.178], [2.437, 8.649, 18.079], [4.526, 7.66, 19.23], [4.751, 0.903, 20.087], [10.307, 4.185, 18.807], [4.648, 7.76, 22.564], [10.229, 9.506, 24.378], [7.71, 0.625, 20.116], [2.642, 4.078, 18.998], [2.529, 7.823, 19.943], [8.529, 2.471, 20.652], [10.456, 5.905, 17.149], [3.646, 4.102, 12.501], [4.097, 7.187, 16.722], [2.09, 5.869, 16.676], [9.411, 2.542, 16.478], [5.966, 2.989, 20.175], [3.19, 3.663, 16.63], [0.328, 1.785, 14.733], [6.023, 10.552, 15.114], [5.596, 4.285, 13.748], [7.18, 1.682, 16.569], [9.122, 1.074, 12.899], [3.651, 9.428, 15.701], [3.98, 0.865, 13.701], [3.16, 0.794, 18.908], [9.201, 3.684, 12.638], [2.037, 5.531, 13.798], [6.061, 9.864, 20.638], [0.657, 0.222, 18.488], [7.778, 9.896, 13.692]]}, "notes_on_the_results": {"known_limit": "Where our DFT code holds a lanthanide's 4f shell in the core, it uses pslibrary's PAW files with an added f projector. That projector was set by agreement with VASP, so a repeat in VASP isn't wholly independent. "}, "run_times": ["melt and quench of 2 cells with the learned potential PET-MAD, 64 runs (164 atoms): 2,612 to 6,873 s each on 4 vCPUs (AMD EPYC, Intel Xeon).", "r²SCAN relaxation in our DFT code, 126 runs (164 atoms): 172 to 1,145 s each on 16 vCPUs (AMD EPYC, Intel Xeon).", "HSE06 single point in our DFT code, 4 runs (164 atoms): 485 to 807 s each on 16 vCPUs (AMD EPYC, Intel Xeon)."]}